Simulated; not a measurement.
{"formula": "Y3Sc3RuBi2", "space_group": "P-62m", "property": "electric field gradients and quadrupole couplings", "method": {"name": "r²SCAN+rVV10", "program": "dft", "known_error": "In our tests on 74 crystals, none a known magnet or with a U, 83 quadrupole couplings lay typically 10% from the measured ones, but small ones can be far off, and in four salts with nearly degenerate d orbitals Fe's Mössbauer splittings were mostly 1.6 to 3 times too large."}, "notes": ["The gradients are for atoms at rest. Vzz is the tensor's principal value of largest size. A coupling is the size of eQVzz/h, for the isotope's tabulated quadrupole moment Q (Stone, IAEA, INDC(NDS)-0833, 2021, and for Bi arXiv:2503.19488). The gradients are calculated with harder PAW data than usual, which can change the gradients at elements other than Bi by about a tenth.", "Spin–orbit coupling is left out, which can move the gradients at and beside Bi. In our tests it moved some heavy elements' by next to nothing, and Bi's in Bi₂Se₃ by over half.", "The gradients are those of the magnetic state, whose order, uneven filling of the orbitals or slight distortion can give a site a gradient or an asymmetry that the structure's symmetry forbids. Where it makes a site's atoms differ, the largest is given. An NQR line leaves out the hyperfine field of that order, which would split it."], "caution": "Some of these results are doubtful; see the notes after them.", "structure": {"cell": {"a": 7.941, "c": 4.179}, "sites": [["Y", "3f", 0.3922, 0, 0], ["Sc", "3g", 0.7767, 0, 0.5], ["Ru", "1a", 0, 0, 0], ["Bi", "2d", "1/3", "2/3", 0.5]], "relaxed_in": "r²SCAN+rVV10", "starting_structure": "a calculated one from the Open Quantum Materials Database"}, "values": {"sites": {"Y": {"Vzz_1e21_V_per_m2": -4.61, "asymmetry": 0.31}, "Sc": {"Vzz_1e21_V_per_m2": 2.41, "asymmetry": 0.38, "isotope": "45Sc", "quadrupole_coupling_size_MHz": 12.8, "highest_NQR_line_MHz": 2.71}, "Ru": {"Vzz_1e21_V_per_m2": 7.23, "asymmetry": 0.0, "isotope": "101Ru", "quadrupole_coupling_size_MHz": 80.4, "highest_NQR_line_MHz": 24.1}, "Bi": {"Vzz_1e21_V_per_m2": -11.0, "asymmetry": 0.0, "Vzz_axis": "along c", "isotope": "209Bi", "quadrupole_coupling_size_MHz": 112, "highest_NQR_line_MHz": 18.7}}}, "ground_state": {"method": "r²SCAN+rVV10", "program": "dft", "energy_above_hull_meV_per_atom": 0, "magnetic_order": "ferromagnetic", "kind_of_order_is_decided_in_this_method": false}, "notes_on_the_results": {"notes": ["By Löwdin's projections, Bi's p orbital along the axis of Vzz holds 1.34 electrons, and the two across it 1.33 each on average. These counts move charge from anions to cations, so they compare only between sites with like neighbours, and to about 0.03 electron. In our tests an imbalance of under 0.2 electron followed the gradient poorly.", "At Y, Sc and Ru, a coarser mesh of k-points may change the gradient by up to a quarter, or by 0.04 × 10²¹ V/m² where it is small.", "The remaining notes are on the crystal's structure and ground state.", "The magnetic order is undecided, since no order with opposed spins was tried. DFT often gives a metal weak moments that the real one lacks, so this one's may not be real."]}, "run_times": {"this_property": ["r²SCAN+rVV10 single point with electric field gradients, 2 runs (9 atoms, spin-polarised, 800 eV cutoff): 2.8 min (960 k-points) and 5.2 min (2,420 k-points) on 16 vCPUs (AMD EPYC).", "r²SCAN+rVV10 single point (9 atoms, 588 k-points, spin-polarised): 54 s on 16 vCPUs (AMD EPYC).", "Together these used 2.4 vCPU-hours."]}}